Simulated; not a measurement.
{"formula": "Ba2Rh2Ga", "space_group": "R-3m", "property": "plasma frequency and Fermi velocity", "method": {"name": "r²SCAN+rVV10", "program": "The DFT code and BoltzTraP2 26.3.1", "known_error": "In our tests on 28 metals, its plasma frequencies missed the measured ones by 13% in the median and were mostly too high, most of all in the magnets Fe and FeSn, at 1.7 and 2.6 times the measured."}, "notes": ["BoltzTraP2 interpolated the bands from 1008 irreducible k-points. The sums over the Fermi surface are at 300 K, without spin–orbit coupling. The plasma frequency is Drude's, unscreened. All electrons are taken to have one mean free path λ, which isn't calculated. Correlations that make electrons heavier are left out.", "These are the figures of the magnetic order that is given, and can change much with that order."], "caution": "The crystal's structure or ground state is in some doubt; see the notes after the results.", "structure": {"cell": {"a": 4.359, "c": 28.316}, "sites": [["Ba", "6c", 0, 0, 0.4223], ["Rh", "6c", 0, 0, 0.3143], ["Ga", "3a", 0, 0, 0]], "relaxed_in": "r²SCAN+rVV10", "starting_structure": "a calculated one from the Alexandria database"}, "values": {"plasma_frequency_eV": 2.26, "rms_fermi_velocity_1e5_m_per_s": 4.39, "resistivity_times_mean_free_path_1e-16_ohm_m2": 45.8, "lowest_plasma_frequency_eV": 1.48, "highest_plasma_frequency_eV": 2.56, "resistivity_times_mean_free_path_along_best_axis_1e-16_ohm_m2": 36.7, "resistivity_times_mean_free_path_along_worst_axis_1e-16_ohm_m2": 91.1, "spin_polarisation_of_current_percent": 14}, "ground_state": {"method": "r²SCAN+rVV10", "program": "dft", "energy_above_hull_meV_per_atom": 16, "magnetic_order": "ferromagnetic", "kind_of_order_is_decided_in_this_method": false}, "notes_on_the_results": {"notes": ["The plasma frequency is 2.56 eV in the ab plane and 1.48 along c, with a root mean square of 2.26.", "The resistivity times λ is 36.7 × 10⁻¹⁶ Ω m² in the ab plane and 91.1 along c, with a harmonic mean of 45.8.", "The mean plasma frequency is 1.71 eV for the majority spin and 1.48 eV for the minority spin, which add in squares. In these sums the two spins have 0.22 and 0.10 states per eV and atom, with root-mean-square velocities of 3.97 and 5.21 × 10⁵ m/s. With one relaxation time, the current's spin polarisation is 14%, in favour of the majority spin.", "The remaining notes are on the crystal's structure and ground state.", "The magnetic order is undecided, since a rougher run with opposed spins, which are slight within the atomic spheres, ended near or below parallel spins and wasn't followed up. DFT often gives a metal weak moments that the real one lacks, so this one's may not be real."]}, "run_times": {"this_property": ["r²SCAN+rVV10 single point with band energies, 7 runs (5 atoms, 722 k-points, spin-polarised): from 12 s (bands at 66 k-points) to 47 s (bands at 1,008 k-points) on 16 vCPUs (AMD EPYC), summing to 3.2 min.", "BoltzTraP2, band interpolation and Boltzmann transport, 4 runs (5 atoms, 7 bands): from 5 s (66 irreducible k-points) to 13 s (1,008 irreducible k-points) on 4 vCPUs (AMD EPYC), summing to 31 s.", "Together these used 54 vCPU-minutes."]}}